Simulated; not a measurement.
{"formula": "Sr8Ca2Mg", "space_group": "C2/m", "property": "electric field gradients and quadrupole couplings", "method": {"name": "r²SCAN", "program": "dft", "known_error": "In our tests on 74 crystals, none a known magnet or with a U, 83 quadrupole couplings lay typically 10% from the measured ones, but small ones can be far off, and in four salts with nearly degenerate d orbitals Fe's Mössbauer splittings were mostly 1.6 to 3 times too large."}, "notes": ["The gradients are those of the magnetic state, whose order, uneven filling of the orbitals or slight distortion can give a site a gradient or an asymmetry that the structure's symmetry forbids."], "caution": "Some of these results are doubtful; see the notes after them.", "values": {"sites": null}, "structure": {"cell": {"a": 23.356, "b": 4.406, "c": 11.081, "beta": 102.18}, "sites": [["Sr", "4i", 0.0969, 0, 0.4768], ["Sr", "4i", 0.186, 0, 0.8918], ["Sr", "4i", 0.3761, 0, 0.8419], ["Sr", "4i", 0.4619, 0, 0.2401], ["Ca", "4i", 0.2598, 0, 0.3622], ["Mg", "2a", 0, 0, 0]], "relaxed_in": "r²SCAN", "starting_structure": "a calculated one from the Alexandria database"}, "ground_state": {"method": "r²SCAN", "program": "dft", "energy_above_hull_meV_per_atom": 24, "magnetic_order": "ferromagnetic", "kind_of_order_is_decided_in_this_method": false}, "notes_on_the_results": {"notes": ["The gradients are for atoms at rest. Vzz is the tensor's principal value of largest size, in 10²¹ V/m², and η its asymmetry. C_Q is the size of eQVzz/h, for ²⁵Mg, which has spin 5/2 and Q = +199 mb (Stone, IAEA, INDC(NDS)-0833, 2021). A site's number counts its element's sites in the structure's order. None is given as a value, since a gradient at Mg didn't settle.", "The gradient at Mg didn't settle, since its Vzz of about +0.52 changes by 0.31 on a coarser mesh of k-points.", "Vzz at other sites: Sr1 −0.59, Sr2 −0.48 to +0.59 (with η = 0.95, so of unsure sign), Sr3 −1.28 to −1.22, Sr4 +1.43 to +1.81, Ca +0.43. Vzz at Sr and Ca is unsure, since it changes much with the k-points.", "At another element's site that isn't called unsure, a coarser mesh of k-points may change the gradient by up to a quarter, or by 0.04 × 10²¹ V/m² where it is small.", "The remaining notes are on the crystal's structure and ground state.", "The crystal's relaxation moved far from the starting structure.", "The magnetic order is undecided, since a rougher run with opposed spins, which are slight within the atomic spheres, ended near or below parallel spins and wasn't followed up. DFT often gives a metal weak moments that the real one lacks, so this one's may not be real.", "In its magnetic order, a distortion shifts atoms by up to 0.02 Å, which is averaged out in the structure that is given."]}, "run_times": {"this_property": ["r²SCAN single point with electric field gradients, 2 runs (11 atoms, spin-polarised): 24 min (192 k-points) and 97 min (400 k-points) on 16 vCPUs (AMD EPYC)."]}}